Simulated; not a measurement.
{"formula": "Ca2CuO3", "space_group": "Immm", "property": "relaxed structure and ground state", "method": {"name": "B3LYP", "program": "dft", "in_general": "The crystal is relaxed with density functional theory in a plane-wave PAW code, using B3LYP, a hybrid functional that was fitted to molecules, with a fifth of exact exchange, with spin. DFT starts from a learned potential's guess (PET-MAD or PET-OMat) where that lies near the starting structure, and from the starting structure too where the guess goes far. A few collinear magnetic orders are tried wherever a moment survives, and the relaxation keeps the starting symmetry unless such an order lowers it. All this is at 0 K, for perfectly ordered crystals, without zero-point energy, spin–orbit coupling, a Hubbard U or long-range dispersion forces. Here r²SCAN relaxes each crystal first and searches its magnetic orders. B3LYP then relaxes it again on a coarser k-mesh, and its energy is corrected to the usual mesh by the change that r²SCAN shows between the two. In HSE06, where we tested it, that leaves an error of about 2 meV per atom in an insulator, and up to 20 in a metal. Where both functionals give a crystal no moments and a gap of over 0.15 eV, and r²SCAN shows that the coarser mesh displaces its structure, that is corrected in the same way."}, "values": {"volume_Å3_per_atom": 12.83, "density_g_per_cm3": 4.14, "formation_energy_eV_per_atom": -2.406, "band_gap_eV": 3.32, "least_direct_gap_eV": 3.55, "magnetic_order": "antiferromagnetic", "net_spin_moment_μB_per_formula_unit": 0.0, "largest_atomic_spin_moment_μB": 0.6}, "structure": {"cell": {"a": 3.292, "b": 3.802, "c": 12.299}, "sites": [["Ca", "4i", 0, 0, 0.3492], ["Cu", "2a", 0, 0, 0], ["O", "2d", 0.5, 0, 0.5], ["O", "4i", 0, 0, 0.1607]], "relaxed_in": "B3LYP", "starting_structure": "a measured one from the Crystallography Open Database", "before_relaxation": {"space_group": "Immm", "cell": {"a": 3.259, "b": 3.779, "c": 12.239}, "sites": [["Ca", "4i", 0, 0, 0.35], ["Cu", "2a", 0, 0, 0], ["O", "2d", 0.5, 0, 0.5], ["O", "4i", 0, 0, 0.16]]}}, "measured": ["Measured at an unlisted temperature: a = 3.259 Å, b = 3.779 Å and c = 12.239 Å (Teske and Müller-Buschbaum, Zeitschrift für anorganische und allgemeine Chemie, 1971; COD 2002257). The relaxed volume is 2.1% larger. In the measured cell, the relaxed fractional coordinates put every atom within 0.01 Å of its measured place."], "notes_on_the_results": {"notes": ["Relaxed Ca₂CuO₃: space group Immm, 6 atoms in the primitive cell, 12.83 Å³ per atom, 4.14 g/cm³", "Neighbours: Ca has 7 O (1 at 2.32, 2 at 2.48 and 4 at 2.52 Å). Cu has 4 O (2 at 1.90 and 2 at 1.98 Å) [CuO₄ square]. O1 has 2 Cu at 1.90 Å (180° apart) and 4 Ca at 2.48 Å. O2 has 1 Cu at 1.98 Å and 5 Ca (1 at 2.32 and 4 at 2.52 Å). The shortest Ca–Cu distance is 3.12 Å, Ca–Ca 3.29 Å and Cu–Cu 3.29 Å.", "Formation energy: −2.406 eV per atom, from fcc Ca (space group Fm-3m), fcc Cu (space group Fm-3m) and O₂ molecules.", "Magnetism: antiferromagnetic, with no net moment. Spins are opposed in all of the Cu–Cu pairs at 3.29 Å and in all at 3.80 Å. The spins form alternating (110) layers, 2.5 Å apart. The pairs that O bridges at over 140° are Cu–O–Cu at 3.80 Å (180°), all opposed. The moments within atomic spheres, whose radii are about 0.4 of each atom's shortest bond and so grow with it, are Cu ±0.60, O2 ±0.09 μB. This order is the lowest that a search in r²SCAN found from seven collinear starts. B3LYP didn't give both parallel and opposed spins in states that can be compared, so no energy between orders is given. In r²SCAN itself, the best order with opposed spins lies 84 meV per Cu below parallel spins. The parallel state has little or no gap there.", "r²SCAN had relaxed the crystal to 12.40 Å³ per atom.", "Band gap (B3LYP): 3.32 eV, indirect. The least direct gap is 3.55 eV. That is in the zone of the magnetic cell, which is twice as large as the crystal's primitive cell and folds its bands. On this structure r²SCAN's gap is 1.16 eV, and its least direct gap is 1.36 eV."]}, "run_times": {"this_calculation": ["r²SCAN single point, 13 runs: from 4 s (6 atoms, 243 k-points, light settings) to 59 s (12 atoms, 288 k-points, spin-polarised) on 4 vCPUs, summing to 3.2 min.", "r²SCAN single point (12 atoms, 256 k-points, spin-polarised): 10 s on 16 vCPUs (AMD EPYC).", "r²SCAN relaxation, 3 runs: from 12 s (12 atoms, 60 k-points, spin-polarised, 6 steps) to 17 s (6 atoms, 480 k-points, 3 steps) on 4 vCPUs, summing to 45 s.", "B3LYP single point, 3 runs (12 atoms, 36 k-points, spin-polarised): 16 to 22 s each on 16 vCPUs (AMD EPYC), summing to 55 s.", "PBEsol+U single point, 4 runs (12 atoms, 20 k-points, spin-polarised): 3 to 5 s each on 4 vCPUs (AMD EPYC), summing to 16 s.", "PBEsol+U search for the lowest filling of the orbitals, 2 runs (12 atoms, 20 k-points, spin-polarised, light settings): 3 to 6 s each on 4 vCPUs (AMD EPYC).", "B3LYP single point, 3 runs: from 7 s (6 atoms, 72 k-points) to 2.1 min (12 atoms, 36 k-points, spin-polarised) on 16 vCPUs, summing to 3.7 min.", "B3LYP single point, with its SCF unconverged, 2 runs (12 atoms, 36 k-points, spin-polarised): 26 to 46 s each on 16 vCPUs (AMD EPYC).", "B3LYP relaxation (12 atoms, 36 k-points, spin-polarised, 6 steps): 38 s on 16 vCPUs (AMD EPYC).", "r²SCAN single point with band energies, 3 runs (12 atoms, 256 k-points, spin-polarised): from 8 s (bands at 44 k-points) to 14 s (bands at 130 k-points) on 16 vCPUs, summing to 33 s.", "B3LYP single point with band energies (12 atoms, 48 k-points, bands at 5 k-points, spin-polarised): 23 s on 16 vCPUs (AMD EPYC).", "Together these used 2.3 vCPU-hours."]}}